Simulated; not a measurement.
{"material": "amorphous SiO₂/largely crystalline HfO₂ with an oxide layer of 75% Sc and 25% Y", "family": "dipole layers between amorphous silica and largely crystalline hafnia", "design": {"dopant": "Y", "codopant": "Sc", "share": 75}, "added_cations_1e14_per_cm2": {"Sc": 5.44, "Y": 1.81}, "method": "Learned potentials made this structure. NEP89 quenched the two films, and PET-MAD relaxed them, and then, with every mass set to 25 u, melted the middle of the stack at 5000 K, held it at 3200 K for 4.5 ps, cooled it to 1400 K in 9 ps and then to 100 K, and relaxed it. r²SCAN at 500 eV (PAW, Γ point, dipole correction) then relaxed it for up to 12 steps, towards 0.12 eV/Å. Atoms tagged 0 stayed where the potentials put them, and those tagged 2 moved as one body. The undoped stacks' and crystalline oxides' values were calculated beforehand in the DFT code, with the same PAW files. A threshold shift is the vacuum step of a blank, which is the same stack with a layer of HfO₂, less this stack's.", "check_against_measurements": "This method missed its check: for six elements, differences between mean shifts were 0.32 V off, where 0.25 was allowed and predicting no change gives 0.44. That supports a large change's direction, and not its size. The other quantities are unchecked. Measured with Sc alone, in other stacks: −0.05 V for a whole film of its oxide, with fixed charge taken out (Adachi et al., ECS Transactions 11(4), 157, 2007). Measured with Y alone, in other stacks: −0.14 V for 0.1 nm of its oxide, and −0.22 V for 0.7 nm (Zheng et al., IEEE Transactions on Electron Devices, 2022).", "limits": "There is no silicon channel, gate metal or fixed charge, and the layer was put at the interface by hand. The potentials have no explicit long-range electrostatics. PET-MAD's energies favour large dipoles more than r²SCAN's do, so it probably exaggerates differences between layers. The slab's free faces can set its gap. The melt's height is fixed by an assumed volume for each oxide, which the added thickness mostly repeats.", "note": "This is one small glass. Its step scatters from glass to glass by 0.6 to 1.2 V, depending on the layer, so only the mean of many is a prediction. A state's shares are as the DFT code divides it among the atoms, and another division would give other shares.", "zero_of_the_shifts": "The blank only adds HfO₂ to HfO₂, which should shift nothing, yet its vacuum step lies 0.26 ± 0.05 V from that of the stack with no layer, for an unknown cause. So the zero of these shifts is unsure by about that much, and those from the blank were mostly more negative than the measured ones. This layer's mean shift is negative from the blank and positive from the stack with no layer, so the calculation doesn't show which way it moves a threshold.", "threshold_shift_of_all_cells_V": {"mean": -0.136, "standard_error": 0.066, "cells": 128, "mean_from_the_stack_with_no_layer": 0.129}, "r2SCAN": {"vacuum_step_hafnia_less_silica_eV": -1.878, "slab_gap_eV": 3.628, "highest_filled_state_shares": {"O": 0.95, "Si": 0.0, "Hf": 0.02, "Sc": 0.02, "Y": 0.0}, "lowest_empty_state_shares": {"O": 0.39, "Si": 0.0, "Hf": 0.6, "Sc": 0.0, "Y": 0.0}, "threshold_shift_V": 0.787, "largest_force_left_eV_per_angstrom": 0.094, "dopants": {"Sc": {"effective_coordination_number": 5.08, "oxygen_bond_angstrom": 2.081, "share_of_its_oxygens_on_Si": 0.32, "share_of_its_oxygens_on_Hf": 0.59}, "Y": {"effective_coordination_number": 5.04, "oxygen_bond_angstrom": 2.278, "share_of_its_oxygens_on_Si": 0.44, "share_of_its_oxygens_on_Hf": 0.33}}, "Si_O_Si_bridges": 44, "oxygens_on_one_Si": 8, "O_O_bonds": 0}, "structure_from_the_learned_potentials": {"cell_angstrom": [10.5, 10.5, 29.0], "elements": "O O O Si O O Si Si O O O O O O Si O O Si Si O O O Si O O Si Si Si Si O O O Si Si O O O O O O O O O Si O Si O O O O O O Si Si Si O Si O Si O Si O O Si O Si Si O O O O O O O Hf Hf O O O Hf O O O Hf O Hf Hf O O O O Hf O Hf O O Hf O Hf O Hf O O Hf O Hf O O O O O O Hf O O O O Hf Hf Hf O O O O O Hf O Hf O O O Hf Hf Hf O O Hf O Hf O O O O O O O Sc O Y O O Sc O O O Sc O O Sc O Sc Sc O Y", "tags": "01010100010011000111100111110000001010000111001100110011100000001111001121211112211112222111111121111222212212222111221122211112121121122122112111111111111111111111", "positions_angstrom": [[1.491, 1.993, 8.828], [2.033, 4.374, 10.03], [9.067, 2.102, 5.322], [7.674, 8.568, 9.944], [9.126, 8.83, 7.48], [2.825, 6.086, 11.88], [10.117, 4.784, 8.204], [3.852, 3.66, 6.491], [1.049, 8.034, 7.547], [6.145, 8.294, 9.267], [8.272, 7.332, 5.48], [5.706, 0.946, 8.049], [7.253, 1.995, 10.005], [0.59, 9.984, 9.131], [5.2, 6.271, 7.106], [8.322, 10.027, 5.285], [3.523, 3.583, 8.051], [0.675, 0.946, 9.81], [1.86, 4.831, 11.557], [0.314, 5.258, 12.047], [8.75, 7.055, 13.6], [2.605, 4.09, 5.579], [10.39, 8.672, 8.482], [1.355, 0.992, 11.297], [9.687, 9.784, 14.09], [8.514, 1.915, 11.075], [9.094, 0.786, 13.951], [9.402, 4.819, 11.258], [1.323, 4.971, 5.954], [8.034, 4.657, 5.676], [4.728, 7.453, 6.1], [4.507, 6.543, 8.553], [7.152, 0.854, 8.8], [3.943, 8.838, 6.396], [3.742, 8.189, 10.532], [4.949, 4.838, 6.402], [9.948, 4.755, 9.756], [9.481, 3.463, 7.5], [6.614, 1.457, 5.604], [8.233, 0.871, 7.581], [0.058, 4.29, 5.214], [7.66, 10.139, 9.699], [2.063, 3.51, 12.493], [4.514, 8.061, 9.128], [1.112, 4.947, 7.582], [1.286, 8.006, 5.934], [9.704, 1.5, 10.068], [3.408, 2.312, 10.645], [4.82, 10.1, 5.969], [6.773, 6.34, 7.367], [8.843, 3.384, 11.666], [9.274, 8.07, 9.66], [9.26, 3.594, 5.883], [5.319, 1.043, 6.459], [2.676, 3.037, 9.331], [3.52, 8.169, 13.248], [2.473, 1.964, 12.004], [9.29, 6.03, 7.565], [9.034, 8.709, 5.855], [0.013, 8.662, 5.206], [8.076, 6.075, 6.483], [2.578, 8.879, 5.546], [1.52, 6.485, 5.457], [8.101, 0.973, 5.958], [2.732, 5.566, 14.799], [2.827, 7.771, 11.817], [7.664, 6.985, 12.419], [1.376, 8.397, 11.922], [3.565, 8.89, 7.975], [4.25, 2.17, 6.063], [1.817, 0.062, 15.886], [8.466, 1.012, 12.435], [6.937, 5.412, 23.088], [8.297, 2.132, 17.751], [4.225, 5.649, 23.188], [4.526, 8.975, 19.42], [2.918, 3.002, 16.648], [2.425, 3.798, 19.75], [2.852, 0.693, 19.194], [4.342, 1.746, 23.227], [8.249, 0.297, 23.23], [5.238, 4.841, 17.726], [5.16, 3.528, 19.846], [9.34, 8.765, 19.352], [10.057, 3.588, 19.14], [7.006, 7.339, 22.401], [1.443, 3.605, 21.618], [5.303, 7.362, 23.62], [0.023, 3.529, 23.207], [9.006, 4.399, 14.344], [0.139, 7.251, 20.005], [3.927, 4.673, 16.133], [5.052, 7.024, 15.921], [1.53, 10.302, 17.875], [8.316, 1.419, 20.862], [2.604, 6.635, 20.16], [9.599, 9.119, 23.023], [3.307, 9.434, 21.101], [4.101, 5.347, 19.394], [7.569, 4.276, 19.842], [9.616, 1.539, 19.225], [8.066, 8.097, 23.794], [8.352, 6.222, 21.256], [9.215, 5.149, 22.781], [5.732, 1.996, 21.794], [1.235, 3.797, 17.91], [2.756, 2.155, 22.145], [4.935, 5.436, 21.373], [0.342, 10.316, 19.745], [2.371, 5.061, 22.624], [3.02, 0.038, 23.387], [8.524, 9.052, 21.312], [6.427, 3.917, 21.639], [7.517, 4.107, 16.424], [5.641, 1.848, 17.672], [2.722, 5.533, 17.756], [10.298, 6.809, 23.267], [4.214, 8.976, 22.857], [6.477, 7.616, 17.177], [4.487, 1.74, 19.256], [4.672, 3.696, 23.702], [5.533, 0.056, 23.347], [8.06, 3.336, 22.686], [0.243, 8.654, 17.756], [0.174, 5.649, 17.946], [9.278, 5.538, 19.508], [5.297, 4.62, 14.741], [9.426, 1.841, 22.564], [8.186, 7.21, 18.725], [0.247, 0.391, 23.174], [5.683, 9.436, 17.846], [6.778, 3.51, 18.097], [6.869, 0.156, 21.721], [1.52, 7.114, 18.447], [0.655, 1.695, 17.791], [2.918, 7.389, 23.083], [1.728, 0.259, 21.654], [7.551, 9.12, 16.212], [1.335, 6.866, 21.876], [5.84, 8.81, 21.454], [0.388, 1.907, 21.081], [0.068, 5.108, 21.208], [0.877, 8.835, 21.99], [5.171, 7.117, 19.046], [0.542, 3.749, 15.972], [8.211, 5.859, 11.375], [9.095, 2.982, 15.727], [2.718, 1.275, 13.442], [1.415, 9.247, 13.953], [7.913, 6.662, 16.094], [8.442, 10.342, 18.591], [1.732, 1.937, 15.19], [2.838, 8.709, 18.256], [5.534, 0.297, 20.019], [8.053, 1.202, 15.159], [4.484, 6.571, 14.064], [6.311, 6.489, 13.146], [10.362, 1.779, 14.319], [7.18, 0.355, 17.072], [7.441, 8.298, 11.52], [9.064, 8.143, 15.247], [7.29, 5.322, 14.788], [0.527, 7.576, 15.066], [0.456, 5.505, 14.48]]}, "structure_after_r2SCAN": {"cell_angstrom": [10.5, 10.5, 29.0], "elements": "O O O Si O O Si Si O O O O O O Si O O Si Si O O O Si O O Si Si Si Si O O O Si Si O O O O O O O O O Si O Si O O O O O O Si Si Si O Si O Si O Si O O Si O Si Si O O O O O O O Hf Hf O O O Hf O O O Hf O Hf Hf O O O O Hf O Hf O O Hf O Hf O Hf O O Hf O Hf O O O O O O Hf O O O O Hf Hf Hf O O O O O Hf O Hf O O O Hf Hf Hf O O Hf O Hf O O O O O O O Sc O Y O O Sc O O O Sc O O Sc O Sc Sc O Y", "tags": "01010100010011000111100111110000001010000111001100110011100000001111001121211112211112222111111121111222212212222111221122211112121121122122112111111111111111111111", "positions_angstrom": [[1.491, 1.993, 8.828], [2.082, 4.348, 10.026], [9.067, 2.102, 5.322], [7.696, 8.582, 9.893], [9.126, 8.83, 7.48], [2.884, 6.079, 11.82], [10.117, 4.784, 8.204], [3.852, 3.66, 6.491], [1.049, 8.034, 7.547], [6.183, 8.316, 9.176], [8.272, 7.332, 5.48], [5.706, 0.946, 8.049], [7.241, 2.022, 9.968], [0.583, 9.995, 9.103], [5.2, 6.271, 7.106], [8.322, 10.027, 5.285], [3.523, 3.583, 8.051], [0.661, 0.951, 9.783], [1.926, 4.802, 11.548], [0.379, 5.216, 12.028], [8.851, 7.082, 13.483], [2.605, 4.09, 5.579], [10.39, 8.672, 8.482], [1.339, 0.986, 11.269], [9.717, 9.771, 13.962], [8.514, 1.936, 11.012], [9.118, 0.762, 13.817], [9.449, 4.812, 11.247], [1.323, 4.971, 5.954], [8.034, 4.657, 5.676], [4.728, 7.453, 6.1], [4.507, 6.543, 8.553], [7.152, 0.854, 8.8], [3.943, 8.838, 6.396], [3.827, 8.206, 10.518], [4.949, 4.838, 6.402], [10.012, 4.74, 9.756], [9.481, 3.463, 7.5], [6.614, 1.457, 5.604], [8.233, 0.871, 7.581], [0.058, 4.29, 5.214], [7.684, 10.16, 9.705], [2.151, 3.469, 12.468], [4.549, 8.072, 9.095], [1.112, 4.947, 7.582], [1.286, 8.006, 5.934], [9.703, 1.541, 10.003], [3.443, 2.246, 10.591], [4.82, 10.1, 5.969], [6.773, 6.34, 7.367], [8.848, 3.388, 11.627], [9.293, 8.07, 9.649], [9.26, 3.594, 5.883], [5.319, 1.043, 6.459], [2.692, 3.01, 9.314], [3.5, 8.186, 13.173], [2.511, 1.918, 11.942], [9.29, 6.03, 7.565], [9.034, 8.709, 5.855], [0.013, 8.662, 5.206], [8.076, 6.075, 6.483], [2.578, 8.879, 5.546], [1.52, 6.485, 5.457], [8.101, 0.973, 5.958], [2.755, 5.564, 14.639], [2.845, 7.766, 11.734], [7.737, 7.01, 12.338], [1.387, 8.369, 11.781], [3.565, 8.89, 7.975], [4.25, 2.17, 6.063], [1.842, 0.066, 15.717], [8.456, 0.987, 12.329], [7.015, 5.428, 22.855], [8.341, 2.15, 17.547], [4.303, 5.665, 22.955], [4.586, 8.998, 19.192], [2.957, 3.0, 16.453], [2.512, 3.789, 19.521], [2.906, 0.696, 19.001], [4.419, 1.763, 22.994], [8.327, 0.314, 22.997], [5.298, 4.857, 17.517], [5.241, 3.544, 19.633], [9.389, 8.78, 19.117], [10.111, 3.606, 18.913], [7.084, 7.356, 22.169], [1.521, 3.621, 21.386], [5.381, 7.378, 23.388], [0.101, 3.546, 22.974], [9.038, 4.423, 14.184], [0.197, 7.272, 19.772], [3.98, 4.671, 15.93], [5.094, 6.982, 15.737], [1.58, 10.303, 17.683], [8.385, 1.445, 20.641], [2.663, 6.642, 19.929], [9.677, 9.136, 22.79], [3.376, 9.448, 20.876], [4.173, 5.366, 19.173], [7.637, 4.294, 19.622], [9.672, 1.554, 19.0], [8.143, 8.114, 23.562], [8.43, 6.238, 21.024], [9.293, 5.165, 22.549], [5.81, 2.012, 21.562], [1.289, 3.81, 17.706], [2.833, 2.172, 21.913], [5.013, 5.452, 21.14], [0.389, 10.324, 19.529], [2.449, 5.078, 22.392], [3.098, 0.054, 23.154], [8.602, 9.069, 21.08], [6.505, 3.934, 21.407], [7.528, 4.09, 16.222], [5.662, 1.859, 17.484], [2.782, 5.546, 17.544], [10.376, 6.825, 23.035], [4.292, 8.992, 22.624], [6.521, 7.612, 16.982], [4.526, 1.764, 19.08], [4.75, 3.713, 23.469], [5.611, 0.073, 23.115], [8.138, 3.352, 22.453], [0.277, 8.673, 17.53], [0.231, 5.668, 17.707], [9.336, 5.557, 19.281], [5.31, 4.599, 14.515], [9.504, 1.857, 22.332], [8.232, 7.227, 18.512], [0.325, 0.408, 22.942], [5.693, 9.457, 17.606], [6.817, 3.5, 17.899], [6.947, 0.172, 21.489], [1.574, 7.126, 18.212], [0.719, 1.706, 17.589], [2.996, 7.406, 22.85], [1.806, 0.276, 21.421], [7.612, 9.118, 16.061], [1.413, 6.883, 21.643], [5.918, 8.827, 21.221], [0.46, 1.93, 20.844], [0.14, 5.117, 20.967], [0.955, 8.852, 21.758], [5.239, 7.138, 18.837], [0.565, 3.736, 15.792], [8.275, 5.876, 11.302], [9.118, 2.979, 15.543], [2.771, 1.192, 13.351], [1.459, 9.281, 13.809], [7.952, 6.654, 15.926], [8.488, 10.369, 18.389], [1.754, 1.946, 15.043], [2.886, 8.717, 18.041], [5.596, 0.313, 19.794], [8.07, 1.19, 15.007], [4.511, 6.563, 13.88], [6.374, 6.516, 13.042], [10.379, 1.764, 14.167], [7.198, 0.366, 16.868], [7.44, 8.315, 11.46], [9.142, 8.156, 15.152], [7.304, 5.311, 14.623], [0.618, 7.62, 14.972], [0.472, 5.553, 14.409]]}, "run_times": ["melt and quench of 2 cells with the learned potential PET-MAD, 64 runs (164 atoms): 3,015 to 5,520 s each on 4 vCPUs (AMD EPYC, Intel Xeon).", "r²SCAN relaxation, 128 runs (164 atoms): 101 to 997 s each on 16 vCPUs (AMD EPYC, Intel Xeon).", "HSE06 single point, 4 runs (164 atoms): 421 to 898 s each on 16 vCPUs (AMD EPYC, Intel Xeon)."]}